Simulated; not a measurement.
{"formula": "Rb2WO4", "space_group": "C2/m", "property": "point defect", "of": {"defect": "Pm on Rb's site", "site_is_one_of": [["Rb", "4i", 0.0104, 0, 0.2368], ["Rb", "4i", 0.3444, 0, 0.2553]]}, "method": {"name": "r²SCAN supercell at one k-point, searched from several starting structures in PBEsol, corrected for its size, and set against HSE06's band edges, with the 4f electrons of Pm held in the core, as many as Pm³⁺ has", "program": "VASP 6.6.1, with our DFT code for the band edges and the permittivity, and pydefect 0.10.1 for the correction", "known_error": "This sort of defect wasn't checked systematically, but donors' levels deeper than 0.1 eV were 0.4 eV from measured ones on average, and anion vacancies' 0.6 eV; any level at which the 4f shell of Pm gains or loses an electron is missing, and so is any charge that needs one; formation energies were 0.5 eV off for Schottky and Frenkel pairs, nearly all in halides, and a like calculation of neutral oxygen vacancies was 0.8 eV off."}, "notes": ["Charges from +2 to −4 were calculated, in a supercell of 56 atoms whose images lie 10.1 Å apart. There, at one mean-value k-point, away from Γ, VASP relaxed 30 defect structures with PBEsol, and then, with r²SCAN, the best at each charge that the defect held. A relaxation stops, often at its first step in the second functional, once it is predicted to gain under 4 meV more in the first or 8 meV in the second, and that gain is counted. One that runs out of steps may have up to 50 meV left. The size correction (after Kumagai and Oba) uses a static permittivity of 5.0 to 8.0 by axis.", "Each charge's spin was chosen at a k-point that splits degenerate levels, and in PBEsol unless another came close there, so a higher one may be the true one. Only the nearest neighbours are listed, so longer bonds may be left out.", "The remaining notes are on the crystal's structure and ground state.", "In a wide-gap oxide of Ti, V, Nb, Ta, Mo or W, the gap in r²SCAN is typically 0 to 15% below the measured edge of absorption, by our tests."], "caution": "Some of these results are doubtful; see the notes after them.", "structure": {"cell": {"a": 12.874, "b": 6.27, "c": 7.874, "beta": 115.82}, "sites": [["Rb", "4i", 0.0104, 0, 0.2368], ["Rb", "4i", 0.3444, 0, 0.2553], ["W", "4i", 0.3257, 0, 0.7774], ["O", "4i", 0.1746, 0, 0.6258], ["O", "4i", 0.4097, 0, 0.6472], ["O", "8j", 0.1421, 0.2681, 0.0782]], "relaxed_in": "r²SCAN", "starting_structure": "a measured one from the Crystallography Open Database"}, "values": {"stable_charges": null, "transition_levels": null, "formation_energy_with_fermi_level_at_valence_band_top_eV": null, "formation_energy_with_fermi_level_in_mid_gap_eV": null}, "ground_state": {"method": "r²SCAN", "program": "our DFT code", "energy_above_hull_meV_per_atom": 0, "magnetic_order": "none"}, "notes_on_the_results": {"notes": ["The band edges are HSE06's, by our DFT code, 6.2 eV apart. Aligned by the mean electrostatic potential, HSE06's valence-band top lies 0.71 eV below r²SCAN's, and its conduction-band bottom 0.23 eV above r²SCAN's, whose gap is 5.24 eV with the supercell's settings. These values leave out spin–orbit coupling, which hardly changes the ground state's gap. Unless it is said below, a deep level stays put while those edges move, so its depth changes by that edge's shift.", "The defect's levels aren't settled, since at a charge of +2, +1, 0, −2 and −3 the whole cell rearranged. Started from the same rearrangement, the perfect supercell gains nothing that matters in PBEsol, so the rearrangement is the defect's own, and reaches too far for this cell.", "The study goes on without counting those runs of the defect, so none of the numbers below is settled. That leaves no calculated state at a charge of +2 and +1, though one there may be stable. It may lie far lower, so any formation energy below may be far too high, and any charge beyond those that were calculated is a guess. As the Fermi level rises through the gap, the defect's charge goes from 0 to −1, then −2. (0/−1) lies 5.18 eV above the valence-band top and 1.00 eV below the conduction-band bottom. (−1/−2) lies 6.06 eV above the valence-band top and 0.11 eV below the conduction-band bottom.", "At a charge of 0, it has 5 O at 2.16 to 2.69 Å, where Rb had 8 O at 2.87 to 3.30 Å (of which 3 O are now 3.31 to 3.88 Å away), and lies 0.7 Å off the site, and 2 O atoms have moved 0.8 to 0.9 Å towards the defect's site. At a charge of −1, with one unpaired electron and 75% of the atoms' spin on one W, it has 4 O at 2.22 to 2.47 Å, where Rb had 8 O at 2.87 to 3.30 Å (of which 4 O are now 3.45 to 3.89 Å away), and lies 1.0 Å off the site, and 3 O atoms have moved 0.6 to 0.7 Å towards the defect's site. At a charge of −2, with two unpaired electrons and 74% of the atoms' spin on two W, it has 4 O at 2.23 to 2.40 Å, where Rb had 8 O at 2.87 to 3.30 Å (of which 4 O are now 3.56 to 4.07 Å away), and lies 1.1 Å off the site, and one O atom has moved 0.9 Å towards the defect's site.", "Formation energy, not settled: 4.14 eV with the Fermi level in mid-gap (4.14 eV at the valence-band top and 3.03 eV at the conduction-band bottom), under the conditions of growth that favour the defect most, with chemical potentials, counted from the elements at 0 K, of −3.62 eV for Pm and −0.86 eV for Rb, in equilibrium with elemental W and solid Pm₆WO₁₂ (structure by analogy).", "At a charge of −1 the defect can capture a hole from the valence-band top, which frees 5.18 eV. Its luminescence isn't settled, since its levels aren't, so these numbers are only for information. The atoms then move, by 12.1 amu^½ Å in mass-weighted distance, and give 1.12 eV to phonons, so the emission peaks at 4.06 eV. Of that relaxation, 0.34 eV is the correction for the cell's size, mostly for the ions' polarisation beyond it. The motion and its forces are only those within the cell. By the forces that set off that motion, the phonons' mean energy is 45 meV, and so the Huang–Rhys factor is 25. That makes the band 0.53 eV wide at half its height in the cold, and 0.63 eV at 300 K. The two states' parabolas cross 3.7 eV up, which is the classical barrier to capture without light. Any error in HSE06's gap passes into these energies.", "At a charge of +2, +1, 0, −2, −3 and −4 at least one starting structure didn't settle, or rearranged the whole cell, and is left out. It didn't settle on every site, so a lower one may have been missed. The 4f electrons of Pm are held in the core, so any band edge, level or trapping that they would bring is left out. That near the conduction-band bottom, and at so high a charge, (−1/−2) may not lie in the gap at all, given the error of the correction for the cell's size.", "These further numbers aren't settled. States at a charge of +2, +1, 0, −2 and −3 aren't counted, since the whole cell rearranged. If they are counted, then by r²SCAN's own states, at +2, +1, 0, −1, −2, −3 and −4, (+2/+1) lies 1.80 eV below the conduction-band bottom, (+1/0) lies 1.05 eV below the conduction-band bottom, (0/−2) lies 0.22 eV below the conduction-band bottom and the uncounted state at a charge of −3 misses being stable by 0.39 eV. The formation energy in mid-gap is then −0.16 eV, under the conditions of growth that favour the defect most."]}, "run_times": {"this_property": ["Our DFT code, r²SCAN single point (14 atoms, 36 k-points): 11 s on 4 vCPUs (Intel Xeon Platinum 8259CL).", "Our DFT code, HSE06 single point with band energies (14 atoms, 3×3×3 k-mesh, bands at 3 k-points): 88 s on 16 vCPUs (Intel Xeon).", "Our DFT code, r²SCAN single point with band energies (14 atoms, 75 k-points, bands at 4 k-points): 16 s on 4 vCPUs (Intel Xeon 6975P-C).", "Our DFT code, r²SCAN DFPT Γ-point phonons, permittivity and Born charges with their ground state (14 atoms, 36 k-points, further k-points of its own for the field's response): 51 s on 4 vCPUs (Intel Xeon 6975P-C).", "pydefect, finite-size charge corrections, 34 runs: 1 to 3 s each on 4 vCPUs, summing to 64 s.", "Its runs, timed or not, include those on the perfect crystal, and any on an element, but not those behind its hull of competing phases."]}}